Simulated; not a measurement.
{"formula": "Ni6As", "space_group": "P4/mmm", "property": "orbital make-up of the electronic states", "method": {"name": "r²SCAN, with Löwdin's projections of the states", "program": "our DFT code", "known_error": "In our tests on 61 crystals, our DFT code and VASP agreed within 0.05 eV on a centre and 1 point on a share nine times in ten, but another choice of orbitals often changes a share by 10 to 60% of itself, and typically moves a centre by 0.1 eV, or by 0.3 for an early metal's d and 0.7 for a metal's p."}, "notes": ["Our DFT code projects the states on free atoms' orbitals, made orthogonal by Löwdin's method, and our own script averages over energy, so counts and shares are approximate.", "A shell's centre is the mean energy of the middle 80% of its filled states, over all its element's atoms, and its marks are the means around their 10% and 90% points. Its count includes its share of the bonds, so a formally empty shell has one too.", "Energies are from the Fermi level, and states are counted down to −12 eV, or −17 for As 4s and As 4p. A shell may have gaps between its marks, so its centre is a mean and needn't be a level. Weight in a distant band can pull a mark far out, and the centre too.", "Densities of states are of both spins, and are converged to about 5%, except beside narrow peaks and in dips. Those at the Fermi level are averaged over about 0.1 eV, so beside a steep edge they take in its tail.", "The rest of the states lies in shells that aren't named, such as most elements' outer s, or in no orbital, as between the atoms. Most metals' empty p shells aren't projected on, so their neighbours' counts and shares take in part of that weight.", "The remaining notes are on the crystal's structure and ground state.", "r²SCAN can give a metal moments that are too large, or that the real one lacks, and can choose the wrong order."], "structure": {"cell": {"a": 3.535, "c": 6.549}, "sites": [["Ni", "1a", 0, 0, 0], ["Ni", "1c", 0.5, 0.5, 0], ["Ni", "4i", 0, 0.5, 0.2624], ["As", "1b", 0, 0, 0.5]], "relaxed_in": "r²SCAN", "starting_structure": "a calculated one from the Alexandria database"}, "values": {"filled_shells": {"Ni 3d": {"electrons_per_atom": 8.8, "centre_eV": -2.22, "lower_mark_eV": -4.2, "upper_mark_eV": -0.7}, "As 4s": {"electrons_per_atom": 1.7, "centre_eV": -12.53, "lower_mark_eV": -13.6, "upper_mark_eV": -6.5}, "As 4p": {"electrons_per_atom": 3.8, "centre_eV": -5.11, "lower_mark_eV": -7.1, "upper_mark_eV": -1.9}}, "states_at_the_fermi_level_per_eV_per_atom": 1.24, "mean_states_per_eV_per_atom_in_ranges_from_the_fermi_level": {"−1.5 to 0 eV": 1.69, "−0.3 to 0 eV": 0.94, "0 to 0.3 eV": 1.11, "0 to 1.5 eV": 0.6}, "shares_at_the_fermi_level_percent": {"Ni 3d": 91, "As 4p": 3, "As 4s": 1, "the rest": 5}, "states_at_the_fermi_level_per_eV_per_atom_of_its_element": {"Ni 3d": 1.31, "As 4s": 0.047, "As 4p": 0.27}}, "ground_state": {"method": "r²SCAN", "program": "our DFT code", "energy_above_hull_meV_per_atom": 80, "magnetic_order": "antiferromagnetic"}, "notes_on_the_results": {"notes": ["Within 1.5 eV of the Fermi level the density of states, per eV and atom and averaged over about 0.1 eV, is highest (2.80) at −1.15 eV. It stays above half of that from −2.98 to −0.68 eV, which reaches beyond those 1.5 eV. Within 1.5 eV of the Fermi level it is lowest (0.37) at the upper end of that range."]}, "run_times": {"this_property": ["Our DFT code, r²SCAN single point with density of states (14 atoms, 300 k-points, 1,805-point k-mesh for the density of states, spin-polarised): 46 s on 16 vCPUs (AMD EPYC)."]}}